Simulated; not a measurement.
{"formula": "C14H14B2N2NiO8S4", "space_group": "P-1", "property": "band gap", "method": {"name": "HSE06, without phonons or spin–orbit coupling, but for the values that name the coupling", "program": "dft", "known_error": ""}, "notes": ["If this gap lies between the filled and the empty d levels of Ni, HSE06 may overstate it, since in pyrite it sets such levels over 1 eV farther apart than GW does (Zhang and Jiang, 2021, Front. Chem. 9, 747972).", "Coordinates of k are in the reciprocal axes of the conventional cell."], "structure": {"cell": {"a": 3.745, "b": 9.997, "c": 13.214, "alpha": 101.02, "beta": 96.79, "gamma": 96.03}, "sites": [["N", "2i", 0.0308, 0.4158, 0.7451], ["H", "2i", 0.1228, 0.8872, 0.674], ["H", "2i", 0.1567, 0.6473, 0.1283], ["H", "2i", 0.151, 0.5076, 0.7942], ["H", "2i", 0.2142, 0.4747, 0.6172], ["H", "2i", 0.2657, 0.3291, 0.3625], ["H", "2i", 0.37, 0.9307, 0.4241], ["H", "2i", 0.43, 0.879, 0.236], ["Ni", "1a", 0, 0, 0], ["B", "2i", 0.0146, 0.7567, 0.5394], ["C", "2i", 0.0754, 0.7324, 0.4216], ["C", "2i", 0.0675, 0.3922, 0.6438], ["C", "2i", 0.144, 0.6775, 0.2109], ["C", "2i", 0.2563, 0.831, 0.3769], ["C", "2i", 0.292, 0.8036, 0.2717], ["C", "2i", 0.358, 0.2546, 0.1716], ["C", "2i", 0.494, 0.2836, 0.073], ["O", "2i", 0.1764, 0.8774, 0.6029], ["O", "2i", 0.2024, 0.3436, 0.4337], ["O", "2i", 0.2906, 0.6122, 0.9211], ["O", "2i", 0.4485, 0.3422, 0.2529], ["S", "2i", 0.0915, 0.1013, 0.1628], ["S", "2i", 0.3436, 0.1647, 0.9603]], "relaxed_in": "r²SCAN+rVV10", "starting_structure": "a measured one from the Crystallography Open Database"}, "values": {"band_gap_eV": 2.31, "gap_type": "indirect, but nearly direct", "valence_top_at": "zone-boundary point k = (0.5, −0.5, 0)", "conduction_bottom_at": "zone-boundary point k = (0, 0.5, 0)", "least_direct_gap_eV": 2.32, "least_direct_gap_at": "zone-boundary point k = (0, 0.5, 0)", "band_gap_with_spin_orbit_eV": 2.3}, "ground_state": {"method": "r²SCAN+rVV10", "program": "dft", "energy_above_hull_meV_per_atom": 224, "band_gap_eV": 0.97, "magnetic_order": "none"}, "notes_on_the_results": {"notes": ["The gap with spin–orbit coupling is HSE06's, less the 0.01 eV that the coupling takes from the gap in r²SCAN on this structure.", "The remaining notes are on the crystal's structure and ground state.", "Its volume ends 6% smaller than in the measured structure from which it began. The calculation leaves out thermal and zero-point expansion."]}, "run_times": {"this_property": ["HSE06 single point with band energies (45 atoms, 32 k-points, bands at 5 k-points): 36 s on 32 vCPUs (Intel Xeon).", "r²SCAN single point, 2 runs (45 atoms): 8 s (24 k-points) and 22 s (96 k-points) on 16 vCPUs (AMD EPYC).", "r²SCAN single point with band energies, 2 runs (45 atoms, 56 k-points): 11 s (bands at 22 k-points) and 22 s (bands at 133 k-points) on 16 vCPUs (AMD EPYC).", "r²SCAN+SOC single point with band energies (45 atoms, 32 k-points, with a search for the band edges over many further k-points): 21 s on 16 vCPUs (AMD EPYC).", "Together these used 42 vCPU-minutes.", "Of these, the runs added for a study of the band edges with spin–orbit coupling (methods run: r²SCAN, r²SCAN+SOC) used 22 vCPU-minutes.", "A calculation may also rest on runs that weren't added for it."]}}